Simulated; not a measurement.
{"formula": "NiGa2SnO6", "space_group": "R3", "property": "Bader charges", "method": {"name": "r²SCAN+U (U = 2.4 eV on Ni), with Bader's analysis of the density", "program": "our DFT code", "known_error": "In our tests on over 100 crystals, our DFT code's and VASP's mean charges of an element differed by 0.01 e in the median, and by about 0.3 e at most, in perchlorates, where our DFT code's match a calculation with all the electrons."}, "notes": ["A Bader charge is not an oxidation state: in a salt it's usually smaller, and in an alloy it also counts how the atoms share the space.", "Our own script averages the atoms' charges, and gives any maximum of the density on a bond between two like atoms of a non-metal or metalloid to those atoms.", "The values leave out spin–orbit coupling.", "The remaining notes are on the crystal's structure and ground state.", "In our tests on oxides of divalent Mn or Ni, the gap in r²SCAN with a U was mostly too narrow, by up to 1.8 eV.", "r²SCAN+U can choose the wrong magnetic order, or give one to a crystal that really has none."], "values": {"mean_charges_e": {"Ni": 1.35, "Ga": 1.99, "Sn": 2.54, "O": -1.31}, "mean_basin_volumes_Å3": {"Ni": 8.9, "Ga": 7.3, "Sn": 10.0, "O": 11.7}}, "structure": {"cell": {"a": 5.116, "c": 13.731}, "sites": [["Ni", "3a", 0, 0, 0], ["Ga", "3a", 0, 0, 0.2107], ["Ga", "3a", 0, 0, 0.7065], ["Sn", "3a", 0, 0, 0.4978], ["O", "9b", 0.0384, 0.3548, 0.7702], ["O", "9b", 0.0421, 0.6845, 0.2697]], "relaxed_in": "r²SCAN+U (U = 2.4 eV on Ni)", "starting_structure": "a calculated one from the Alexandria database"}, "ground_state": {"method": "r²SCAN+U", "program": "our DFT code", "energy_above_hull_meV_per_atom": 76, "magnetic_order": "antiferromagnetic"}, "run_times": {"this_property": ["Our DFT code, r²SCAN+U single point with Bader charges (20 atoms, 256 k-points, spin-polarised): 38 s on 16 vCPUs (AMD EPYC)."]}}